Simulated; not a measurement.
{"series": "Selective deposition: a molecule's loss from a layer of AcOH [acetic acid] on amorphous WO₃ with 4.1 OH per nm² (a model of tungsten's native oxide), by each co-reactant", "what_changes": "the co-reactant", "about": "These values are gathered from the members' own records, and the series may have further members that aren't given here. A pair of members is compared in the methods that have both. The methods disagree on it if two put it in opposite orders, each by more than any stated margin, and it's otherwise too close to tell if one is within that margin. Signs are counted likewise. A percentage is null where the mean size is within the margin. Agreement between methods doesn't show that they're right.", "quantities": [{"quantity": "the energy of the fastest reaction's top, from the reactants, in eV", "methods_and_checks": ["Each member is the first loss from one small, full layer, of a molecule from its better-held half (or of the nearest pairs, for a disulfide). A molecule's going back as it came is left out of the losses by heat. Which sorts were searched depends on what lies near those molecules, such as a proton of the face's, so a difference between members may be their packings' doing. A lower path, or another reaction altogether, may exist. Plane-wave PAW DFT on slabs in the DFT code. Learned potentials proposed the structures, r²SCAN+rVV10 converged them, and any other method is a single point on those. Energies have no zero-point terms. The fastest of the searched reactions is taken for each member, by transition-state theory at 250 °C and 10 Pa, so its sort can change along the series. No rate can exceed the gas's collisions with a site. A star marks what is bound to the surface, and an amorphous face is one small patch, whose sites may not be typical. A product can fall back until its by-product leaves, or until a further step uses it up, which is assumed to take a second. An H atom that splits off an arriving molecule on a metal is assumed not to return. This method's transition states missed our check against measurements: r²SCAN+rVV10 put 18 of 19, mostly of small molecules on silicon and metals, lower against the gas than experiments do, and was off by 0.38 eV on average (76% of their mean size, or 3.7 decades in a rate at 250 °C), and rev-vdW-DF2 by 0.30 eV (59%). A second check judged r²SCAN+rVV10's mean errors by pass marks that we fixed beforehand. Its measurements are mostly of small molecules, and its desorptions mostly of weakly bound ones, near 200 K. The 55 free-energy barriers to desorption from metals were 22% off, mostly too high, which passes, but is no better than guessing one value for all (rev-vdW-DF2 was 30% off, mostly too low, and misses). Without Au and Ag r²SCAN+rVV10's error is 32%, which would miss. The 31 on bare oxides and graphite were 18% off, which passes (rev-vdW-DF2 was 29% off, and misses). The 20 prefactors of desorption were 1.5 decades off, mostly too high, which only just passes, but is no better than guessing one value for all. The 16 free-energy barriers to a first reaction on metals were 26% off, mostly too low, which misses (rev-vdW-DF2 was 26% off, mostly too low, and misses). The 14 free-energy barriers to a layer's decomposition on metals were 51% off, mostly too high, which misses, and is no better than guessing one value for all (rev-vdW-DF2 was 50% off, and misses). The worst was four times too high, in a perfect layer that left its fragments no free site, and 3 more layers gave no value. The 10 chances that a precursor reacts at a collision were 4.2 decades off, too high in 8, which misses, and is no better than guessing one value for all (rev-vdW-DF2 was 4.0 decades off, too high in 8, and misses). About half of those references are our estimates from the dose that saturates a face, whereas the calculation is for its best site. The 12 chances that H₂ or CH₄ reacts at a collision with a metal were 1.6 decades off, too high in 12, which passes (rev-vdW-DF2 was 1.0 decades off, too high in 10, and passes). The 43 full layers' densities were 27% off, which misses. On metals the outcome was right for 42 of 43 molecules that react on heating, and 18 of 27 that leave whole, which misses. Another 5 of its slowest cases hadn't ended. No rate was checked for a precursor of Mo, Ru or Hf, on a native oxide, or for any precursor on a layer. These are calculated steps on ideal slabs, and no forecast of whether or where a film grows, even where the methods agree. A rule that we built on such steps called 22 of 50 published cases of selective deposition rightly (44%), where always saying “no selectivity” gets 25."], "members": [{"member": "H₂ [hydrogen]", "note": "C₂H₃O₂* + H₂ → AcOH + H*. Its top is no saddle, but a structure on the way that stands in for one, so it's rough. An estimate of a top's vibrations is raised by 0.15 eV at 500 K, which is the median excess of the calculated ones in like losses. D3's coefficients for W switch near these structures, by a step of about 0.13 eV for each such atom, so HSE06-D3(BJ)'s values are less sure. The layer is crowded, in that its weakest molecule gains 0.4 eV less than a lone one in r²SCAN+rVV10. Any one molecule's loss can relieve that, so a fast loss may only thin the layer.", "r²SCAN+rVV10": 0.92, "rev-vdW-DF2": 0.98, "optB88-vdW": 1.03, "HSE06-D3(BJ)": 0.9, "ωB97M-V": 1.07}, {"member": "H₂O [water]", "note": "C₂H₃O₂* + H₂O → AcOH + OH*. A stretch of its way has no located saddle, and a higher one may lie there. Bonds other than its own changed too, and the energies include that. D3's coefficients for W switch near these structures, by a step of about 0.13 eV for each such atom, so HSE06-D3(BJ)'s values are less sure. The layer is crowded, in that its weakest molecule gains 0.4 eV less than a lone one in r²SCAN+rVV10. Any one molecule's loss can relieve that, so a fast loss may only thin the layer. ", "r²SCAN+rVV10": 0.86, "rev-vdW-DF2": 0.95, "optB88-vdW": 0.9, "HSE06-D3(BJ)": 0.95}], "agreement": {"margin": 0.03, "all methods": {"on_each_member's_sign": {"agree": 2, "disagree": 0}, "on_each_pair's_order": {"agree": 0, "disagree": 1}}, "rev-vdW-DF2 against r²SCAN+rVV10": {"on_each_member's_sign": {"agree": 2, "disagree": 0}, "on_each_pair's_order": {"agree": 0, "disagree": 0, "too_close_to_tell": 1}, "mean_difference": 0.075, "mean_absolute_difference_as_percent_of_the_mean_size": 8.4, "mean_absolute_difference_in_changes_between_members_as_percent_of_their_mean_size": 50.0}, "optB88-vdW against r²SCAN+rVV10": {"on_each_member's_sign": {"agree": 2, "disagree": 0}, "on_each_pair's_order": {"agree": 1, "disagree": 0}, "mean_difference": 0.075, "mean_absolute_difference_as_percent_of_the_mean_size": 8.4, "mean_absolute_difference_in_changes_between_members_as_percent_of_their_mean_size": 116.7}, "HSE06-D3(BJ) against r²SCAN+rVV10": {"on_each_member's_sign": {"agree": 2, "disagree": 0}, "on_each_pair's_order": {"agree": 0, "disagree": 1}, "mean_difference": 0.035, "mean_absolute_difference_as_percent_of_the_mean_size": 6.2, "mean_absolute_difference_in_changes_between_members_as_percent_of_their_mean_size": 183.3}}}, {"quantity": "the fastest reaction's barrier from the bound molecule, in eV", "methods_and_checks": ["Each member is the first loss from one small, full layer, of a molecule from its better-held half (or of the nearest pairs, for a disulfide). A molecule's going back as it came is left out of the losses by heat. Which sorts were searched depends on what lies near those molecules, such as a proton of the face's, so a difference between members may be their packings' doing. A lower path, or another reaction altogether, may exist. Plane-wave PAW DFT on slabs in the DFT code. Learned potentials proposed the structures, r²SCAN+rVV10 converged them, and any other method is a single point on those. Energies have no zero-point terms. The fastest of the searched reactions is taken for each member, by transition-state theory at 250 °C and 10 Pa, so its sort can change along the series. No rate can exceed the gas's collisions with a site. A star marks what is bound to the surface, and an amorphous face is one small patch, whose sites may not be typical. A product can fall back until its by-product leaves, or until a further step uses it up, which is assumed to take a second. An H atom that splits off an arriving molecule on a metal is assumed not to return. This method's transition states missed our check against measurements: r²SCAN+rVV10 put 18 of 19, mostly of small molecules on silicon and metals, lower against the gas than experiments do, and was off by 0.38 eV on average (76% of their mean size, or 3.7 decades in a rate at 250 °C), and rev-vdW-DF2 by 0.30 eV (59%). A second check judged r²SCAN+rVV10's mean errors by pass marks that we fixed beforehand. Its measurements are mostly of small molecules, and its desorptions mostly of weakly bound ones, near 200 K. The 55 free-energy barriers to desorption from metals were 22% off, mostly too high, which passes, but is no better than guessing one value for all (rev-vdW-DF2 was 30% off, mostly too low, and misses). Without Au and Ag r²SCAN+rVV10's error is 32%, which would miss. The 31 on bare oxides and graphite were 18% off, which passes (rev-vdW-DF2 was 29% off, and misses). The 20 prefactors of desorption were 1.5 decades off, mostly too high, which only just passes, but is no better than guessing one value for all. The 16 free-energy barriers to a first reaction on metals were 26% off, mostly too low, which misses (rev-vdW-DF2 was 26% off, mostly too low, and misses). The 14 free-energy barriers to a layer's decomposition on metals were 51% off, mostly too high, which misses, and is no better than guessing one value for all (rev-vdW-DF2 was 50% off, and misses). The worst was four times too high, in a perfect layer that left its fragments no free site, and 3 more layers gave no value. The 10 chances that a precursor reacts at a collision were 4.2 decades off, too high in 8, which misses, and is no better than guessing one value for all (rev-vdW-DF2 was 4.0 decades off, too high in 8, and misses). About half of those references are our estimates from the dose that saturates a face, whereas the calculation is for its best site. The 12 chances that H₂ or CH₄ reacts at a collision with a metal were 1.6 decades off, too high in 12, which passes (rev-vdW-DF2 was 1.0 decades off, too high in 10, and passes). The 43 full layers' densities were 27% off, which misses. On metals the outcome was right for 42 of 43 molecules that react on heating, and 18 of 27 that leave whole, which misses. Another 5 of its slowest cases hadn't ended. No rate was checked for a precursor of Mo, Ru or Hf, on a native oxide, or for any precursor on a layer. These are calculated steps on ideal slabs, and no forecast of whether or where a film grows, even where the methods agree. A rule that we built on such steps called 22 of 50 published cases of selective deposition rightly (44%), where always saying “no selectivity” gets 25."], "members": [{"member": "H₂ [hydrogen]", "note": "C₂H₃O₂* + H₂ → AcOH + H*. Its top is no saddle, but a structure on the way that stands in for one, so it's rough. An estimate of a top's vibrations is raised by 0.15 eV at 500 K, which is the median excess of the calculated ones in like losses. D3's coefficients for W switch near these structures, by a step of about 0.13 eV for each such atom, so HSE06-D3(BJ)'s values are less sure. The layer is crowded, in that its weakest molecule gains 0.4 eV less than a lone one in r²SCAN+rVV10. Any one molecule's loss can relieve that, so a fast loss may only thin the layer.", "r²SCAN+rVV10": 1.03, "rev-vdW-DF2": 1.1, "optB88-vdW": 1.19, "HSE06-D3(BJ)": 1.02, "ωB97M-V": 1.2}, {"member": "H₂O [water]", "note": "C₂H₃O₂* + H₂O → AcOH + OH*. A stretch of its way has no located saddle, and a higher one may lie there. Bonds other than its own changed too, and the energies include that. D3's coefficients for W switch near these structures, by a step of about 0.13 eV for each such atom, so HSE06-D3(BJ)'s values are less sure. The layer is crowded, in that its weakest molecule gains 0.4 eV less than a lone one in r²SCAN+rVV10. Any one molecule's loss can relieve that, so a fast loss may only thin the layer. ", "r²SCAN+rVV10": 1.78, "rev-vdW-DF2": 1.79, "optB88-vdW": 1.8, "HSE06-D3(BJ)": 1.88}], "agreement": {"margin": 0.03, "all methods": {"on_each_member's_sign": {"agree": 2, "disagree": 0}, "on_each_pair's_order": {"agree": 1, "disagree": 0}}, "rev-vdW-DF2 against r²SCAN+rVV10": {"on_each_member's_sign": {"agree": 2, "disagree": 0}, "on_each_pair's_order": {"agree": 1, "disagree": 0}, "mean_difference": 0.04, "mean_absolute_difference_as_percent_of_the_mean_size": 2.8, "mean_absolute_difference_in_changes_between_members_as_percent_of_their_mean_size": 8.0}, "optB88-vdW against r²SCAN+rVV10": {"on_each_member's_sign": {"agree": 2, "disagree": 0}, "on_each_pair's_order": {"agree": 1, "disagree": 0}, "mean_difference": 0.09, "mean_absolute_difference_as_percent_of_the_mean_size": 6.4, "mean_absolute_difference_in_changes_between_members_as_percent_of_their_mean_size": 18.7}, "HSE06-D3(BJ) against r²SCAN+rVV10": {"on_each_member's_sign": {"agree": 2, "disagree": 0}, "on_each_pair's_order": {"agree": 1, "disagree": 0}, "mean_difference": 0.045, "mean_absolute_difference_as_percent_of_the_mean_size": 3.9, "mean_absolute_difference_in_changes_between_members_as_percent_of_their_mean_size": 14.7}}}, {"quantity": "the fastest reaction's effective free-energy barrier G at 250 °C and 10 Pa, in eV, such that its rate for a site is (kT/h) exp(−G/kT)", "methods_and_checks": ["Each member is the first loss from one small, full layer, of a molecule from its better-held half (or of the nearest pairs, for a disulfide). A molecule's going back as it came is left out of the losses by heat. Which sorts were searched depends on what lies near those molecules, such as a proton of the face's, so a difference between members may be their packings' doing. A lower path, or another reaction altogether, may exist. Plane-wave PAW DFT on slabs in the DFT code. Learned potentials proposed the structures, r²SCAN+rVV10 converged them, and any other method is a single point on those. Energies have no zero-point terms. The fastest of the searched reactions is taken for each member, by transition-state theory at 250 °C and 10 Pa, so its sort can change along the series. No rate can exceed the gas's collisions with a site. A star marks what is bound to the surface, and an amorphous face is one small patch, whose sites may not be typical. A product can fall back until its by-product leaves, or until a further step uses it up, which is assumed to take a second. An H atom that splits off an arriving molecule on a metal is assumed not to return. This method's transition states missed our check against measurements: r²SCAN+rVV10 put 18 of 19, mostly of small molecules on silicon and metals, lower against the gas than experiments do, and was off by 0.38 eV on average (76% of their mean size, or 3.7 decades in a rate at 250 °C), and rev-vdW-DF2 by 0.30 eV (59%). A second check judged r²SCAN+rVV10's mean errors by pass marks that we fixed beforehand. Its measurements are mostly of small molecules, and its desorptions mostly of weakly bound ones, near 200 K. The 55 free-energy barriers to desorption from metals were 22% off, mostly too high, which passes, but is no better than guessing one value for all (rev-vdW-DF2 was 30% off, mostly too low, and misses). Without Au and Ag r²SCAN+rVV10's error is 32%, which would miss. The 31 on bare oxides and graphite were 18% off, which passes (rev-vdW-DF2 was 29% off, and misses). The 20 prefactors of desorption were 1.5 decades off, mostly too high, which only just passes, but is no better than guessing one value for all. The 16 free-energy barriers to a first reaction on metals were 26% off, mostly too low, which misses (rev-vdW-DF2 was 26% off, mostly too low, and misses). The 14 free-energy barriers to a layer's decomposition on metals were 51% off, mostly too high, which misses, and is no better than guessing one value for all (rev-vdW-DF2 was 50% off, and misses). The worst was four times too high, in a perfect layer that left its fragments no free site, and 3 more layers gave no value. The 10 chances that a precursor reacts at a collision were 4.2 decades off, too high in 8, which misses, and is no better than guessing one value for all (rev-vdW-DF2 was 4.0 decades off, too high in 8, and misses). About half of those references are our estimates from the dose that saturates a face, whereas the calculation is for its best site. The 12 chances that H₂ or CH₄ reacts at a collision with a metal were 1.6 decades off, too high in 12, which passes (rev-vdW-DF2 was 1.0 decades off, too high in 10, and passes). The 43 full layers' densities were 27% off, which misses. On metals the outcome was right for 42 of 43 molecules that react on heating, and 18 of 27 that leave whole, which misses. Another 5 of its slowest cases hadn't ended. No rate was checked for a precursor of Mo, Ru or Hf, on a native oxide, or for any precursor on a layer. These are calculated steps on ideal slabs, and no forecast of whether or where a film grows, even where the methods agree. A rule that we built on such steps called 22 of 50 published cases of selective deposition rightly (44%), where always saying “no selectivity” gets 25."], "members": [{"member": "H₂ [hydrogen]", "note": "C₂H₃O₂* + H₂ → AcOH + H*. Its top is no saddle, but a structure on the way that stands in for one, so it's rough. An estimate of a top's vibrations is raised by 0.15 eV at 500 K, which is the median excess of the calculated ones in like losses. In r²SCAN+rVV10 that rate is 10^-6.8 s⁻¹. D3's coefficients for W switch near these structures, by a step of about 0.13 eV for each such atom, so HSE06-D3(BJ)'s values are less sure. The layer is crowded, in that its weakest molecule gains 0.4 eV less than a lone one in r²SCAN+rVV10. Any one molecule's loss can relieve that, so a fast loss may only thin the layer.", "r²SCAN+rVV10": 2.06, "rev-vdW-DF2": 2.12, "optB88-vdW": 2.17, "HSE06-D3(BJ)": 2.04, "ωB97M-V": 2.21}, {"member": "H₂O [water]", "note": "C₂H₃O₂* + H₂O → AcOH + OH*. A stretch of its way has no located saddle, and a higher one may lie there. Bonds other than its own changed too, and the energies include that. In r²SCAN+rVV10 that rate is 10^-8.3 s⁻¹. D3's coefficients for W switch near these structures, by a step of about 0.13 eV for each such atom, so HSE06-D3(BJ)'s values are less sure. The layer is crowded, in that its weakest molecule gains 0.4 eV less than a lone one in r²SCAN+rVV10. Any one molecule's loss can relieve that, so a fast loss may only thin the layer. ", "r²SCAN+rVV10": 2.21, "rev-vdW-DF2": 2.3, "optB88-vdW": 2.26, "HSE06-D3(BJ)": 2.31}], "agreement": {"margin": 0.05, "all methods": {"on_each_member's_sign": {"agree": 2, "disagree": 0}, "on_each_pair's_order": {"agree": 1, "disagree": 0}}, "rev-vdW-DF2 against r²SCAN+rVV10": {"on_each_member's_sign": {"agree": 2, "disagree": 0}, "on_each_pair's_order": {"agree": 1, "disagree": 0}, "mean_difference": 0.075, "mean_absolute_difference_as_percent_of_the_mean_size": 3.5, "mean_absolute_difference_in_changes_between_members_as_percent_of_their_mean_size": 20.0}, "optB88-vdW against r²SCAN+rVV10": {"on_each_member's_sign": {"agree": 2, "disagree": 0}, "on_each_pair's_order": {"agree": 1, "disagree": 0}, "mean_difference": 0.08, "mean_absolute_difference_as_percent_of_the_mean_size": 3.7, "mean_absolute_difference_in_changes_between_members_as_percent_of_their_mean_size": 40.0}, "HSE06-D3(BJ) against r²SCAN+rVV10": {"on_each_member's_sign": {"agree": 2, "disagree": 0}, "on_each_pair's_order": {"agree": 1, "disagree": 0}, "mean_difference": 0.04, "mean_absolute_difference_as_percent_of_the_mean_size": 2.8, "mean_absolute_difference_in_changes_between_members_as_percent_of_their_mean_size": 80.0}}}]}